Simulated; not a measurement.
{"formula": "NaAgZnF4", "space_group": "Imma", "property": "relaxed structure and formation energy", "method": {"name": "r²SCAN", "program": "dft", "known_error": "On oxides and halides in our tests, it missed measured formation enthalpies by 0.07 eV per atom and volumes by 1% on average. Its competing phases and elements may have used any of our builds. Put on one zero, their energies agreed within 0.13 meV per atom in nine of ten, but about one magnetic run in fifty ended in another state."}, "notes": ["A learned potential took the relaxation's first steps, and DFT finished it. No distortion of lower symmetry was looked for, except any that an order of spins or orbitals brings, so the crystal may be unstable against one.", "The hull is built from a list of measured and predicted phases of these elements, in the same method. Most of those were relaxed by a learned potential and then loosely by DFT, which in a few left the potential's cell as it was.", "In our tests the cohesive energies of 22 transition metals missed by 0.4 eV per atom on average, and a compound carries its elements' errors in proportion.", "A label such as F1 counts that element's sites, in the structure's order.", "The formation energy is relative to bcc Na, fcc Ag, hcp Zn and F₂ molecules.", "Our list of phases has no other structure of this formula, so none was compared.", "r²SCAN puts Cu's and Ag's filled d levels too high, so such a compound's gap is typically 1 to 2 eV too narrow, and can close."], "structure": {"cell": {"a": 6.292, "b": 6.698, "c": 9.392}, "sites": [["Na", "4a", 0, 0, 0], ["Ag", "4e", 0, 0.25, 0.6296], ["Zn", "4c", 0.25, 0.25, 0.25], ["F", "8h", 0, 0.0468, 0.244], ["F", "8i", 0.2338, 0.25, 0.0404]], "relaxed_in": "r²SCAN", "before_relaxation": {"source": "a calculated one from the Alexandria database", "space_group": "Imma", "cell": {"a": 6.46, "b": 6.724, "c": 9.691}, "sites": [["Na", "4a", 0, 0, 0], ["Ag", "4e", 0, 0.25, 0.6207], ["Zn", "4c", 0.25, 0.25, 0.25], ["F", "8h", 0, 0.0443, 0.2435], ["F", "8i", 0.2334, 0.25, 0.0429]]}}, "values": {"formation_energy_eV_per_atom": -2.262, "energy_above_hull_meV_per_atom": 48, "cohesive_energy_eV_per_atom": 3.54, "band_gap_eV": 2.24, "gap_is_direct": false, "least_direct_gap_eV": 2.32, "density_g_per_cm3": 4.57, "volume_Å3_per_atom": 14.14, "magnetic_order": "none", "dimensions_of_bonding": 3, "is_polar": false, "nearest_neighbours_Å": {"Zn–F": 1.97, "Na–F": 2.26, "Ag–F": 2.31}, "neighbours": {"Na": "6 F (4 at 2.26 and 2 at 2.31 Å) [NaF₆ octahedron, angles 75 to 105°]", "Ag": "4 F (2 at 2.31 and 2 at 2.32 Å) [AgF₄ tetrahedron, angles 93 to 118°]", "Zn": "6 F (2 at 1.97 and 4 at 2.08 Å) [ZnF₆ octahedron, angles 82 to 98°]", "F1": "2 Zn at 2.08 Å (98° apart), 1 Na at 2.31 Å and 1 Ag at 2.32 Å", "F2": "1 Zn at 1.97 Å, 2 Na at 2.26 Å and 1 Ag at 2.31 Å"}, "shortest_distances_of_other_pairs_Å": {"Zn–Zn": 3.15, "Na–Zn": 3.29, "Na–Na": 3.35, "Na–Ag": 3.77, "Ag–Zn": 3.87, "Ag–Ag": 3.87}, "lowest_mixture_of_other_formulas": [{"formula": "NaZnF3", "space_group": "Pnma", "share_of_atoms": 0.714, "formation_energy_eV_per_atom": -2.77, "structure_is_from": "the Materials Project"}, {"formula": "AgF", "space_group": "P6_3/mmc", "share_of_atoms": 0.286, "formation_energy_eV_per_atom": -1.159, "structure_is_from": "our own calculations"}], "energy_above_that_mixture_meV_per_atom": 48}, "notes_on_the_results": {"notes": ["Through its 6 F, Na shares edges with 2 Na and 4 Zn, and corners with 6 Ag. Through its 4 F, Ag shares corners with 6 Na and 6 Zn. Through its 6 F, Zn shares edges with 4 Na and 2 Zn, and corners with 6 Ag.", "The AgF in the mixture lies 20 meV per atom below a measured form, which is in space group Fm-3m (COD 9008598).", "No moments survive from a start with parallel spins.", "The band gap is indirect, from the zone-boundary point k = (0, 0.5, 0.5) to Γ. The least direct gap lies at Γ. Here k is in the reciprocal axes of the conventional cell."]}, "run_times": {"relaxation_and_ground_state": ["The learned potential PET-MAD, first guess at the structure, which DFT may not use (14 atoms): 17 s on 4 vCPUs (AMD EPYC).", "r²SCAN single point, 2 runs (14 atoms): 14 s (48 k-points, spin-polarised) and 19 s (192 k-points) on 4 vCPUs (Intel Xeon).", "r²SCAN relaxation (14 atoms, 48 k-points, 8 steps): 23 s on 4 vCPUs (Intel Xeon).", "r²SCAN single point with band energies, 2 runs (14 atoms, 48 k-points): 13 s (bands at 19 k-points) and 19 s (bands at 71 k-points) on 4 vCPUs (Intel Xeon).", "Together these used 7.0 vCPU-minutes."]}}